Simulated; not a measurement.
{"material": "amorphous SiO₂/largely crystalline HfO₂ with an oxide layer of 75% Ag and 25% Mo", "family": "dipole layers between amorphous silica and largely crystalline hafnia", "design": {"dopant": "Mo", "codopant": "Ag", "share": 75}, "added_cations_1e14_per_cm2": {"Ag": 5.44, "Mo": 1.81}, "method": "Learned potentials made this structure. NEP89 quenched the two films, and PET-MAD relaxed them, and then, with every mass set to 25 u, melted the middle of the stack at 5000 K, held it at 3200 K for 4.5 ps, cooled it to 1400 K in 9 ps and then to 100 K, and relaxed it. r²SCAN at 500 eV (PAW, Γ point, dipole correction) then relaxed it for up to 12 steps, towards 0.12 eV/Å. Atoms tagged 0 stayed where the potentials put them, and those tagged 2 moved as one body. The undoped stacks' and crystalline oxides' values were calculated beforehand in the DFT code, with the same PAW files. A threshold shift is the vacuum step of a blank, which is the same stack with a layer of HfO₂, less this stack's.", "check_against_measurements": "This method missed its check: for six elements, differences between mean shifts were 0.32 V off, where 0.25 was allowed and predicting no change gives 0.44. That supports a large change's direction, and not its size. The other quantities are unchecked. No measured shift was compared for Ag. No measured shift was compared for Mo.", "limits": "There is no silicon channel, gate metal or fixed charge, and the layer was put at the interface by hand. The potentials have no explicit long-range electrostatics. PET-MAD's energies favour large dipoles more than r²SCAN's do, so it probably exaggerates differences between layers. The slab's free faces can set its gap. The melt's height is fixed by an assumed volume for each oxide, which the added thickness mostly repeats.", "note": "This is one small glass. Its step scatters from glass to glass by 0.6 to 1.2 V, depending on the layer, so only the mean of many is a prediction. A state's shares are as the DFT code divides it among the atoms, and another division would give other shares.", "zero_of_the_shifts": "The blank only adds HfO₂ to HfO₂, which should shift nothing, yet its vacuum step lies 0.26 ± 0.05 V from that of the stack with no layer, for an unknown cause. So the zero of these shifts is unsure by about that much, and those from the blank were mostly more negative than the measured ones.", "threshold_shift_of_all_cells_V": {"mean": -0.892, "standard_error": 0.084, "cells": 124, "mean_from_the_stack_with_no_layer": -0.617}, "r2SCAN": {"vacuum_step_hafnia_less_silica_eV": -1.202, "slab_gap_eV": 1.956, "highest_filled_state_shares": {"O": 0.4, "Si": 0.01, "Hf": 0.01, "Ag": 0.57, "Mo": 0.01}, "lowest_empty_state_shares": {"O": 0.33, "Si": 0.01, "Hf": 0.01, "Ag": 0.56, "Mo": 0.08}, "threshold_shift_V": -0.088, "largest_force_left_eV_per_angstrom": 0.111, "dopants": {"Ag": {"effective_coordination_number": 2.36, "oxygen_bond_angstrom": 2.222, "share_of_its_oxygens_on_Si": 0.36, "share_of_its_oxygens_on_Hf": 0.36}, "Mo": {"effective_coordination_number": 3.86, "oxygen_bond_angstrom": 1.78, "share_of_its_oxygens_on_Si": 0.0, "share_of_its_oxygens_on_Hf": 0.5}}, "Si_O_Si_bridges": 47, "oxygens_on_one_Si": 2, "O_O_bonds": 0}, "structure_from_the_learned_potentials": {"cell_angstrom": [10.5, 10.5, 29.0], "elements": "O O O Si O Si Si Si Si O O O Si O O Si O O Si O Si O O Si O Si O Si O Si O O O O O Si O O Si O Si O O O O O O Si O O O O O O O Si O Si Si Si Si O Si O O O O O Si O O O O Hf O Hf Hf O O O O O O O O O Hf Hf O O O Hf O Hf O O O O Hf O Hf O O O Hf O Hf Hf O O O O Hf Hf Hf O Hf Hf O Hf O O O Hf Hf Hf O O O Hf O Hf O O O O O O O O Hf O O O Ag O O Ag O O Mo O Ag Mo O O Ag Ag Ag O O", "tags": "10100111100101111100001100001000111111010101001000010001111010110101010022122122122221112121112222212211211121221221111211112212122111212111122211111111111111111", "positions_angstrom": [[3.032, 5.362, 10.015], [8.64, 5.703, 7.487], [1.877, 9.704, 9.067], [5.654, 4.928, 6.677], [6.681, 10.021, 8.787], [6.024, 0.982, 9.078], [0.94, 3.994, 11.812], [2.711, 6.286, 11.339], [1.71, 4.856, 9.168], [6.353, 4.644, 8.124], [8.553, 8.902, 7.369], [1.567, 2.544, 12.152], [1.719, 0.686, 8.468], [8.246, 1.106, 11.932], [8.668, 6.266, 11.746], [9.172, 10.395, 11.366], [4.736, 0.713, 10.034], [0.192, 0.28, 11.725], [2.967, 1.622, 5.899], [2.766, 3.223, 5.588], [8.082, 9.222, 8.866], [2.188, 3.916, 7.957], [7.887, 7.858, 9.742], [1.497, 1.14, 11.334], [8.873, 7.211, 5.34], [7.969, 4.474, 8.334], [9.904, 9.843, 5.328], [2.728, 4.519, 6.542], [9.896, 4.09, 12.281], [0.227, 0.651, 5.869], [0.451, 7.987, 6.71], [4.494, 1.259, 5.406], [7.424, 3.76, 11.969], [9.073, 10.189, 9.741], [8.536, 4.51, 9.823], [2.65, 8.334, 9.34], [1.489, 1.588, 9.768], [6.462, 7.436, 11.949], [8.563, 2.838, 5.946], [2.778, 0.198, 11.628], [8.208, 5.837, 5.916], [6.876, 2.03, 9.987], [2.876, 1.287, 7.493], [0.89, 3.247, 14.809], [8.455, 3.114, 7.56], [5.592, 3.574, 5.812], [1.797, 5.31, 12.29], [9.53, 8.482, 6.156], [0.432, 0.506, 7.485], [6.58, 5.996, 5.869], [1.726, 0.815, 5.207], [1.942, 7.54, 10.606], [4.114, 5.325, 6.803], [0.811, 6.047, 8.496], [7.326, 1.817, 5.531], [7.94, 7.66, 11.36], [4.857, 9.439, 12.315], [4.126, 10.067, 10.993], [5.125, 7.863, 12.742], [1.43, 6.865, 7.244], [7.034, 2.161, 11.623], [1.761, 5.754, 6.093], [8.647, 4.687, 11.423], [0.768, 4.103, 10.203], [8.563, 4.352, 5.261], [3.961, 6.818, 12.208], [5.712, 1.647, 7.645], [4.068, 8.772, 9.982], [5.797, 2.002, 6.074], [8.693, 8.956, 11.992], [2.737, 7.598, 7.874], [9.898, 2.016, 5.565], [8.196, 3.065, 21.98], [9.67, 10.064, 23.364], [1.512, 2.968, 18.075], [9.672, 3.064, 23.364], [1.832, 8.314, 22.261], [4.011, 6.6, 18.104], [0.466, 4.812, 23.732], [2.946, 6.564, 21.977], [2.807, 4.705, 16.326], [5.666, 6.566, 21.783], [8.524, 1.315, 23.793], [3.273, 4.814, 23.791], [8.194, 6.567, 21.98], [4.216, 4.856, 19.938], [5.375, 3.059, 19.653], [2.892, 8.323, 18.498], [0.465, 8.315, 23.735], [4.168, 9.92, 17.885], [5.665, 10.064, 21.783], [5.475, 10.052, 19.638], [9.353, 10.049, 17.952], [0.286, 6.693, 19.668], [0.419, 3.063, 21.776], [5.714, 1.314, 23.74], [2.948, 3.064, 21.976], [8.525, 8.316, 23.793], [4.419, 3.063, 23.367], [9.594, 1.246, 19.862], [7.083, 1.315, 22.268], [3.272, 1.315, 23.79], [4.283, 8.352, 19.948], [3.613, 3.328, 14.05], [7.084, 4.815, 22.266], [8.383, 1.375, 16.471], [5.402, 6.566, 19.66], [0.23, 10.071, 19.569], [0.416, 10.063, 21.777], [6.788, 4.812, 20.037], [0.417, 6.565, 21.778], [8.526, 4.817, 23.792], [8.099, 8.238, 18.47], [7.081, 8.316, 22.27], [1.835, 4.813, 22.261], [6.796, 1.33, 20.148], [2.835, 4.867, 18.389], [2.886, 1.298, 18.257], [9.184, 6.236, 18.596], [4.416, 10.064, 23.367], [1.622, 1.29, 20.066], [2.954, 1.592, 16.165], [1.317, 4.812, 20.018], [7.786, 4.81, 18.129], [1.834, 1.315, 22.26], [9.67, 6.565, 23.364], [9.599, 8.381, 19.862], [5.714, 4.814, 23.737], [6.704, 6.642, 18.107], [4.417, 6.563, 23.367], [5.669, 3.063, 21.782], [8.091, 1.371, 18.49], [1.664, 10.029, 18.143], [9.184, 3.399, 18.619], [3.272, 8.314, 23.789], [1.606, 8.344, 20.13], [0.465, 1.315, 23.732], [9.893, 10.017, 14.843], [1.546, 6.698, 18.144], [6.696, 2.964, 18.117], [0.321, 2.922, 19.652], [2.944, 10.065, 21.977], [8.194, 10.065, 21.98], [5.713, 8.314, 23.742], [9.534, 4.045, 15.329], [6.812, 8.283, 20.131], [8.258, 8.279, 16.438], [5.524, 4.267, 13.422], [5.276, 7.737, 14.331], [4.297, 1.226, 19.752], [2.535, 3.195, 15.401], [6.907, 10.069, 18.232], [6.556, 6.285, 15.192], [8.565, 10.038, 15.88], [7.703, 4.775, 16.1], [7.099, 10.177, 14.899], [6.949, 2.718, 15.31], [5.252, 0.722, 14.214], [5.048, 9.083, 16.061], [3.984, 3.128, 18.175], [5.744, 1.989, 12.526]]}, "structure_after_r2SCAN": {"cell_angstrom": [10.5, 10.5, 29.0], "elements": "O O O Si O Si Si Si Si O O O Si O O Si O O Si O Si O O Si O Si O Si O Si O O O O O Si O O Si O Si O O O O O O Si O O O O O O O Si O Si Si Si Si O Si O O O O O Si O O O O Hf O Hf Hf O O O O O O O O O Hf Hf O O O Hf O Hf O O O O Hf O Hf O O O Hf O Hf Hf O O O O Hf Hf Hf O Hf Hf O Hf O O O Hf Hf Hf O O O Hf O Hf O O O O O O O O Hf O O O Ag O O Ag O O Mo O Ag Mo O O Ag Ag Ag O O", "tags": "10100111100101111100001100001000111111010101001000010001111010110101010022122122122221112121112222212211211121221221111211112212122111212111122211111111111111111", "positions_angstrom": [[3.01, 5.353, 10.018], [8.64, 5.703, 7.487], [1.881, 9.705, 9.063], [5.654, 4.928, 6.677], [6.681, 10.021, 8.787], [6.014, 0.975, 9.071], [0.906, 3.991, 11.797], [2.674, 6.284, 11.33], [1.697, 4.848, 9.166], [6.353, 4.644, 8.124], [8.553, 8.902, 7.369], [1.538, 2.543, 12.134], [1.719, 0.686, 8.468], [8.237, 1.089, 11.922], [8.615, 6.245, 11.756], [9.166, 10.377, 11.364], [4.715, 0.698, 10.006], [0.186, 0.261, 11.723], [2.967, 1.622, 5.899], [2.766, 3.223, 5.588], [8.082, 9.222, 8.866], [2.188, 3.916, 7.957], [7.89, 7.849, 9.723], [1.48, 1.134, 11.326], [8.873, 7.211, 5.34], [7.969, 4.474, 8.334], [9.904, 9.843, 5.328], [2.728, 4.519, 6.542], [9.866, 4.078, 12.272], [0.227, 0.651, 5.869], [0.451, 7.987, 6.71], [4.494, 1.259, 5.406], [7.393, 3.726, 11.97], [9.078, 10.179, 9.739], [8.509, 4.502, 9.829], [2.645, 8.332, 9.336], [1.47, 1.586, 9.762], [6.419, 7.44, 11.883], [8.563, 2.838, 5.946], [2.769, 0.205, 11.618], [8.208, 5.837, 5.916], [6.872, 2.021, 9.968], [2.876, 1.287, 7.493], [0.84, 3.147, 14.756], [8.455, 3.114, 7.56], [5.592, 3.574, 5.812], [1.752, 5.31, 12.275], [9.53, 8.482, 6.156], [0.432, 0.506, 7.485], [6.58, 5.996, 5.869], [1.726, 0.815, 5.207], [1.918, 7.542, 10.589], [4.114, 5.325, 6.803], [0.811, 6.047, 8.496], [7.326, 1.817, 5.531], [7.915, 7.648, 11.341], [4.827, 9.424, 12.308], [4.113, 10.064, 10.984], [5.095, 7.843, 12.704], [1.43, 6.865, 7.244], [7.018, 2.13, 11.601], [1.761, 5.754, 6.093], [8.61, 4.669, 11.428], [0.741, 4.095, 10.188], [8.563, 4.352, 5.261], [3.928, 6.81, 12.182], [5.712, 1.647, 7.645], [4.06, 8.764, 9.978], [5.797, 2.002, 6.074], [8.673, 8.94, 11.978], [2.737, 7.598, 7.874], [9.898, 2.016, 5.565], [8.124, 3.011, 21.875], [9.598, 10.01, 23.26], [1.457, 2.904, 17.959], [9.6, 3.01, 23.26], [1.761, 8.26, 22.157], [3.965, 6.546, 18.005], [0.394, 4.758, 23.627], [2.874, 6.51, 21.872], [2.771, 4.654, 16.238], [5.595, 6.512, 21.678], [8.453, 1.261, 23.688], [3.202, 4.76, 23.686], [8.122, 6.513, 21.876], [4.164, 4.805, 19.837], [5.324, 3.004, 19.55], [2.842, 8.271, 18.393], [0.393, 8.261, 23.63], [4.121, 9.874, 17.794], [5.594, 10.01, 21.679], [5.429, 9.997, 19.531], [9.297, 10.023, 17.869], [0.243, 6.639, 19.564], [0.347, 3.009, 21.672], [5.642, 1.26, 23.635], [2.876, 3.01, 21.872], [8.453, 8.262, 23.689], [4.348, 3.009, 23.262], [9.547, 1.202, 19.765], [7.011, 1.262, 22.164], [3.2, 1.261, 23.685], [4.226, 8.302, 19.841], [3.548, 3.286, 13.964], [7.013, 4.761, 22.162], [8.279, 1.307, 16.364], [5.35, 6.517, 19.553], [0.176, 10.025, 19.462], [0.345, 10.009, 21.673], [6.736, 4.76, 19.935], [0.345, 6.511, 21.673], [8.454, 4.763, 23.687], [8.057, 8.177, 18.374], [7.009, 8.262, 22.165], [1.763, 4.759, 22.157], [6.742, 1.272, 20.035], [2.787, 4.82, 18.296], [2.838, 1.241, 18.165], [9.141, 6.17, 18.511], [4.345, 10.01, 23.263], [1.568, 1.246, 19.961], [2.938, 1.529, 16.073], [1.266, 4.756, 19.914], [7.745, 4.758, 18.035], [1.762, 1.261, 22.156], [9.598, 6.511, 23.26], [9.558, 8.326, 19.747], [5.642, 4.76, 23.632], [6.66, 6.595, 18.009], [4.346, 6.509, 23.262], [5.597, 3.01, 21.678], [8.046, 1.325, 18.392], [1.611, 9.982, 18.044], [9.139, 3.336, 18.503], [3.2, 8.26, 23.684], [1.556, 8.291, 20.022], [0.393, 1.261, 23.628], [9.815, 9.99, 14.736], [1.495, 6.645, 18.044], [6.645, 2.916, 18.01], [0.271, 2.873, 19.54], [2.873, 10.011, 21.872], [8.122, 10.011, 21.876], [5.641, 8.26, 23.637], [9.463, 3.928, 15.233], [6.756, 8.233, 20.029], [8.297, 8.21, 16.356], [5.454, 4.196, 13.352], [5.249, 7.686, 14.285], [4.247, 1.169, 19.65], [2.492, 3.134, 15.331], [6.85, 10.003, 18.112], [6.496, 6.214, 15.104], [8.495, 9.973, 15.779], [7.671, 4.744, 16.025], [7.027, 10.036, 14.792], [6.813, 2.7, 15.288], [5.238, 0.687, 14.154], [5.0, 9.031, 15.984], [3.935, 3.076, 18.084], [5.698, 1.917, 12.444]]}, "run_times": ["melt and quench of 2 cells with the learned potential PET-MAD, 64 runs (161 atoms): 1,907 to 6,423 s each on 4 vCPUs (AMD EPYC, Intel Xeon).", "r²SCAN relaxation, 124 runs (161 atoms): 119 to 1,151 s each on 16 vCPUs (AMD EPYC, Intel Xeon).", "HSE06 single point, 4 runs (161 atoms): 482 to 932 s each on 16 vCPUs (AMD EPYC, Intel Xeon)."]}